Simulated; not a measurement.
{"title": "On amorphous AlF₃, one Al atom takes 2 py", "sort": "ligand addition", "process": "A model of a step in thermal atomic layer etching. Materials and reagents are varied systematically, so this pair needn't be a known or workable etch.", "surface": "amorphous AlF₃. The reacting atom is one of the top Al atoms, chosen for its low coordination. It starts with 5 F as neighbours, of which 1 F is terminal.", "notation": "Each energy is that of its equation's right side less the left, so it's negative where energy is released. What isn't in square brackets is a gas. py is pyridine.", "series": [{"series": "On fluorides and fluorinated surfaces, a metal atom takes 2 py", "what_changes": "the surface", "here": "amorphous AlF₃"}, {"series": "On surfaces of AlF₃, a metal atom takes 2 py", "what_changes": "the face or the site", "here": "amorphous AlF₃"}, {"series": "On amorphous AlF₃, one Al atom takes 2 of a neutral base", "what_changes": "the ligand", "here": "py"}, {"series": "On amorphous AlF₃, one Al atom takes one py after another", "what_changes": "their number", "here": 2}], "method": {"slab": "The slab is the lowest of 16 melts that were quenched within about 25 ps by the learned potential PET-MAD with D3(BJ). Both its sides were relaxed in r²SCAN+rVV10 before its lowest atoms were held. For this record DFT relaxed all but the 46 held atoms of the slab's 104 (Al₂₆F₇₈), in a periodic cell of 11.80 by 11.80 Å at 90° (1.39 nm²) that is 30 Å high.", "dft": "Plane-wave PAW DFT in our DFT code, with a cutoff of 570 eV (around which the plane waves fade out), the Γ point alone, Gaussian smearing of 0.02 eV and a dipole correction. Each gas is one molecule in a box, at the same cutoff. Structures were converged on r²SCAN+rVV10's own forces, to 0.03 eV/Å unless a doubt says otherwise, by our optimiser, in which a learned potential only chooses the next point. Each energy is then a single point with a search for lower electronic states, magnetic ones included. The values in HSE06-D3(BJ), rev-vdW-DF2, RPBE and ωB97M-V are such single points on r²SCAN+rVV10's structures, and not those methods' own minima or saddles. RPBE has no dispersion term, so can put a state that dispersion binds, as it does a large adsorbed molecule, far too high.", "search": "Each changed surface was searched with the potential PET-MAD-S 1.6, learned from r²SCAN without spin, with D3(BJ) added, in 144 to 768 relaxations from random starts, short hot dynamics, ligands placed anew and hops of anions. Only forms in which every ligand is whole and bonded to the reacting atom, and no other metal atom has moved by over 1.6 Å, were counted. Those counts include a deeper search, from new starts and with more moves of anions, for the surface with 2 py on its Al atom and the surface without its Al atom and 3 F. The vacancy was also searched without the limit on moves, which gained 0.1 eV at most. More starts were then made from these states' forms and their relatives' (with other ligands, or more or fewer, on this slab or a like one), and most were first relaxed and ranked with a second learned potential. Such a start led DFT to the given form of [the surface with 1 py on its Al atom]. This record's counts and times leave out that ranking, and the starts that weren't kept. Molecules' shapes and spins were searched with the learned potential OrbMol-v2. DFT relaxed the lowest one or few of each, and its own lowest is given. A lower form may exist."}, "known_errors": ["This sort of step hasn't been checked against measurements on surfaces.", "A search with twice the effort and another seed led DFT to a form of one of the changed surfaces over 0.1 eV lower in 11 of 46 repeated cases (by up to 1.33 eV). Those repeats were made without any deeper search. On halides, slabs with 1.5 to 2.1 times the atoms changed 12 cases' energies by 0.076 eV on average (2.1% of their mean size), and by at most 0.22. VASP, on the same structures and where it found the same total moments, changed 26 cases' energies by 0.035 eV on average (1.3% of their mean size), and by at most 0.18. A finer k-mesh changed 24 cases' energies by 0.007 eV on average (0.2% of their mean size), and by at most 0.08.", "With two or more ligands on the atom, one search alone can miss a far lower form. ", "Molecules and crystals passed our check of the changes between like cases, against measured or tabulated enthalpies, which include the vibrations that these energies lack. r²SCAN+rVV10's mean errors, with their shares of the enthalpies' mean size, were 0.17 eV (5%) for 19 sublimations of halides, 0.10 eV (9%) for 13 gaseous dimers and adducts, 0.31 eV (33%) for 9 gas reactions that each exchange two to four F for Cl (half of it from InF₃ alone) and 0.33 eV (35%) for 4 reactions that form gaseous acetylacetonates. In the first two groups its values mostly lie above the enthalpies. On r²SCAN+rVV10's structures the four shares were 4, 8, 50 and 52% in HSE06-D3(BJ); 11, 10, 39 and 46% in rev-vdW-DF2; 43, 42, 41 and 53% in RPBE; 4, 5, 35 and 24% in ωB97M-V.", "Energies are electronic ones, extrapolated to no smearing, with no zero-point, thermal or entropy terms and no spin–orbit coupling. They hold for this slab and coverage, and the slab's size wasn't varied for this case.", "These are differences between minima. No barrier was calculated, nor any decomposition of the ligands, and each gas is the one written molecule, though some would condense or form larger ones."], "doubts": ["An amorphous surface has many unlike sites, and this is one site of one small model."], "values": [{"quantity": "energy to take up the last ligand", "definition": "[the surface with 1 py on its Al atom] + pyridine → [the surface with 2 py on its Al atom]", "eV": {"r²SCAN+rVV10": -1.31, "HSE06-D3(BJ)": -1.26, "rev-vdW-DF2": -1.23, "RPBE": -0.35, "ωB97M-V": -1.33}, "agreement": "The 4 methods with dispersion agree on the sign, and span 0.10 eV, or 8% of r²SCAN+rVV10's value. RPBE, without dispersion, has the same sign as r²SCAN+rVV10."}, {"quantity": "energy for the atom to leave with its ligands", "definition": "[the surface with 2 py on its Al atom] → [the surface without its Al atom and 3 F] + AlF₃(py)₂", "eV": {"r²SCAN+rVV10": 4.48, "HSE06-D3(BJ)": 4.07, "rev-vdW-DF2": 3.81, "RPBE": 1.65, "ωB97M-V": 4.4}, "agreement": "The 4 methods with dispersion agree on the sign, and span 0.67 eV, or 15% of r²SCAN+rVV10's value. RPBE, without dispersion, has the same sign as r²SCAN+rVV10."}, {"quantity": "energy for the atom to leave as its plain halide", "definition": "[the starting surface] → [the surface without its Al atom and 3 F] + AlF₃", "eV": {"r²SCAN+rVV10": 4.39, "HSE06-D3(BJ)": 3.93, "rev-vdW-DF2": 3.69, "RPBE": 2.43, "ωB97M-V": 4.2}, "agreement": "The 4 methods with dispersion agree on the sign, and span 0.70 eV, or 16% of r²SCAN+rVV10's value. RPBE, without dispersion, has the same sign as r²SCAN+rVV10."}, {"quantity": "energy of the whole removal from this site", "definition": "[the starting surface] + 2 pyridine → [the surface without its Al atom and 3 F] + AlF₃(py)₂", "eV": {"r²SCAN+rVV10": 1.49, "HSE06-D3(BJ)": 1.19, "rev-vdW-DF2": 1.09, "RPBE": 0.49, "ωB97M-V": 1.42}, "agreement": "The 4 methods with dispersion agree on the sign, and span 0.40 eV, or 27% of r²SCAN+rVV10's value. RPBE, without dispersion, has the same sign as r²SCAN+rVV10."}], "notes": ["With 1 py, 1 of the surface's own F has gone to a new site, and that state's energy includes this, on which the methods can differ much.", "In the search for the surface with 2 py on its Al atom, the learned potential met a form 0.30 eV below its own lowest, in which a ligand was no longer bonded to the reacting atom, and which DFT didn't calculate. That form was passed over, so the state may be metastable.", "With 2 py, 1 of the surface's own F has gone to a new site, and that state's energy includes this, on which the methods can differ much."], "states": {"about": "All of these are r²SCAN+rVV10's, unless a key names another method. An atom's number is its place in the cell, and a bonded neighbour is any atom within about 1.3 times the sum of the covalent radii. A slab's gap and edges are those of the whole thin slab at its k-points, surface states and underside included, so they aren't the material's own. Where a molecule has no bound empty level, its LUMO is a state of its box. The dipole is the whole cell's, and is positive where its positive end is on top. Numbers differ from state to state. Positions are those of the reacting atom, its ligands and their bonded neighbours, or of the atoms around a vacancy, with the vacuum along +z.", "each": [{"state": "the starting surface", "formula": "Al₂₆F₇₈", "bonded_neighbours_Å": {"Al17": "F99 1.64, F79 1.80, F37 1.80, F102 1.83, F95 1.86"}, "bonds_that_tie_it_to_the_surface_Å": {"Al17": [1.8, 1.8, 1.83, 1.86]}, "bader_charges_e": {"Al17": 2.64}, "gap_eV": {"r²SCAN+rVV10": 6.56, "HSE06-D3(BJ)": 7.94}, "band_edges_from_the_vacuum_eV": {"r²SCAN+rVV10": {"highest_filled": -9.36, "lowest_empty": -2.8}, "HSE06-D3(BJ)": {"highest_filled": -10.57, "lowest_empty": -2.63}}, "dipole_e_Å": 0.62, "positions_Å": "Al17 8.90 16.93 15.01; F37 7.12 16.92 14.73; F79 10.69 17.07 14.83; F95 8.91 18.77 14.82; F99 8.87 16.38 16.55; F102 8.98 15.66 13.69"}, {"state": "the surface with 1 py on its Al atom", "formula": "Al₂₆C₅H₅NF₇₈", "other_starts_relaxed_by_dft_lie_higher_by_eV": [0.38, 0.38, 0.43, 0.43], "bonded_neighbours_Å": {"Al17": "F79 1.77, F37 1.77, F102 1.79, F95 1.82, N105 1.94"}, "bonds_that_tie_it_to_the_surface_Å": {"Al17": [1.77, 1.77, 1.79, 1.82]}, "ligands'_bonds_to_metal_atoms_Å": ["py: N105–Al17 1.94"], "rise_from_its_starting_place_Å": -0.17, "bader_charges_e": {"Al17": 2.62, "N105": -1.5, "sum over the ligands": 0.09}, "gap_eV": {"r²SCAN+rVV10": 4.25, "HSE06-D3(BJ)": 5.55}, "dipole_e_Å": 2.13}, {"state": "the surface with 2 py on its Al atom", "formula": "Al₂₆C₁₀H₁₀N₂F₇₈", "other_starts_relaxed_by_dft_lie_higher_by_eV": [0.01, 0.02, 0.08, 0.08], "bonded_neighbours_Å": {"Al17": "F37 1.77, F79 1.78, F102 1.88, F95 1.98, N116 2.02, N105 2.03"}, "bonds_that_tie_it_to_the_surface_Å": {"Al17": [1.77, 1.78, 1.88, 1.98]}, "ligands'_bonds_to_metal_atoms_Å": ["py: N105–Al17 2.03", "py: N116–Al17 2.02"], "rise_from_its_starting_place_Å": 0.04, "bader_charges_e": {"Al17": 2.62, "N105": -1.46, "N116": -1.44, "sum over the ligands": 0.14}, "gap_eV": {"r²SCAN+rVV10": 4.09, "HSE06-D3(BJ)": 5.14}, "band_edges_from_the_vacuum_eV": {"r²SCAN+rVV10": {"highest_filled": -6.71, "lowest_empty": -2.62}, "HSE06-D3(BJ)": {"highest_filled": -7.38, "lowest_empty": -2.24}}, "dipole_e_Å": 2.7, "positions_Å": "Al17 8.87 16.86 15.05; F37 7.11 17.00 14.84; F79 10.63 16.98 14.87; F95 8.94 18.81 14.78; F102 8.92 15.82 13.48; N105 8.65 15.02 15.88; C106 9.57 14.50 16.71; C107 9.48 13.21 17.20; C108 8.40 12.43 16.82; C109 7.45 12.95 15.96; C110 7.61 14.25 15.50; H111 10.41 15.14 16.95; H112 10.27 12.84 17.83; H113 8.32 11.41 17.17; H114 6.60 12.37 15.62; H115 6.90 14.69 14.82; N116 8.92 17.55 16.95; C117 9.97 18.27 17.39; C118 9.99 18.81 18.66; C119 8.90 18.63 19.50; C120 7.81 17.90 19.04; C121 7.86 17.37 17.76; H122 10.79 18.40 16.70; H123 10.86 19.37 18.98; H124 8.89 19.05 20.50; H125 6.93 17.75 19.64; H126 7.04 16.80 17.36"}, {"state": "pyridine", "formula": "C₅H₅N", "bader_charges_e": {"N1": -1.24}}, {"state": "the surface without its Al atom and 3 F", "formula": "Al₂₅F₇₅", "other_starts_relaxed_by_dft_lie_higher_by_eV": [0.28, 0.29, 0.43, 0.45, 0.72], "bonded_neighbours_Å": {"F36": "Al21 1.72, Al14 1.96", "F92": "Al14 1.66", "Al10": "F100 1.73, F44 1.73, F66 1.75, F70 1.76, F59 1.83", "Al14": "F92 1.66, F35 1.85, F45 1.86, F66 1.86, F89 1.87, F36 1.96", "Al21": "F26 1.71, F36 1.72, F37 1.75, F42 1.80, F75 1.82", "Al23": "F76 1.71, F97 1.73, F59 1.74, F96 1.76, F34 1.80", "F96": "Al23 1.76, Al16 1.88", "Al16": "F30 1.63, F87 1.76, F88 1.80, F81 1.87, F96 1.88"}, "gap_eV": {"r²SCAN+rVV10": 6.15, "HSE06-D3(BJ)": 7.52}, "dipole_e_Å": 0.1, "positions_Å": "Al10 11.56 5.80 13.32; Al14 8.76 7.96 13.40; Al16 12.35 1.02 14.53; Al21 5.82 6.28 13.56; Al23 10.15 2.70 12.50; F36 7.53 6.43 13.46; F92 8.89 7.92 15.05; F96 10.89 2.07 13.97"}, {"state": "AlF₃(py)₂", "formula": "AlC₁₀H₁₀N₂F₃", "bonded_neighbours_Å": {"Al1": "F2 1.69, F3 1.69, F4 1.69, N5 2.07, N16 2.07"}, "bader_charges_e": {"Al1": 2.6, "F2": -0.89, "F3": -0.89, "F4": -0.89, "N5": -1.39, "N16": -1.39}, "homo_lumo_gap_eV": {"r²SCAN+rVV10": 5.01, "HSE06-D3(BJ)": 5.8}, "positions_Å": "Al1 8.05 10.78 10.79; F2 8.32 9.63 9.57; F3 6.45 11.01 11.28; F4 9.33 11.65 11.48; N5 7.84 12.26 9.35; C6 7.29 11.96 8.17; C7 7.04 12.93 7.21; C8 7.38 14.25 7.48; C9 7.95 14.55 8.71; C10 8.17 13.53 9.62; H11 7.06 10.92 8.01; H12 6.60 12.64 6.27; H13 7.20 15.02 6.75; H14 8.23 15.56 8.96; H15 8.62 13.70 10.59; N16 8.29 9.32 12.23; C17 9.49 9.09 12.80; C18 9.69 8.06 13.70; C19 8.63 7.24 14.03; C20 7.39 7.48 13.45; C21 7.26 8.53 12.55; H22 10.27 9.78 12.51; H23 10.67 7.92 14.13; H24 8.76 6.43 14.74; H25 6.53 6.86 13.68; H26 6.32 8.77 12.08"}, {"state": "AlF₃", "formula": "AlF₃", "bonded_neighbours_Å": {"Al1": "F4 1.63, F3 1.63, F2 1.63"}, "bader_charges_e": {"Al1": 2.6, "F4": -0.87}}]}, "run_times": ["r²SCAN+rVV10 relaxation in our DFT code, with the learned potential PET-MAD choosing the steps, 22 runs (100 to 126 atoms): 39 to 250 s each on 16 vCPUs (AMD EPYC, Intel Xeon, Intel Xeon 6975P-C).", "r²SCAN+rVV10 single point in our DFT code, with a search for lower electronic states, 22 runs (100 to 126 atoms): 46 to 218 s each on 16 vCPUs (AMD EPYC, AMD EPYC 9755, Intel Xeon, Intel Xeon 6975P-C, Intel Xeon Platinum 8488C).", "search for low forms with the learned potential PET-MAD and D3(BJ), 5 runs (100 to 126 atoms): 1,210 to 3,737 s each on 16 vCPUs (AMD EPYC, Intel Xeon).", "search for low forms with the learned potential PET-MAD and D3(BJ), 4 runs (100 to 104 atoms): 1,318 to 2,254 s each on 32 vCPUs (AMD EPYC).", "rev-vdW-DF2 single point in our DFT code, with a search for lower electronic states, 5 runs (100 to 126 atoms): 31 to 165 s each on 16 vCPUs (AMD EPYC, AMD EPYC 9755, Intel Xeon).", "RPBE single point in our DFT code, with a search for lower electronic states, 5 runs (100 to 126 atoms): 21 to 107 s each on 16 vCPUs (AMD EPYC, AMD EPYC 9755, Intel Xeon).", "HSE06-D3(BJ) single point in our DFT code, with a search for lower electronic states, 2 runs (100 to 104 atoms): 11 s each on one H200.", "ωB97M-V single point in our DFT code, with a search for lower electronic states, 2 runs (100 to 104 atoms): 31 to 33 s each on one H200.", "HSE06-D3(BJ) single point in our DFT code, with a search for lower electronic states, 3 runs (100 to 126 atoms): 15 to 18 s each on one H100.", "ωB97M-V single point in our DFT code, with a search for lower electronic states, 3 runs (100 to 126 atoms): 33 to 37 s each on one H100.", "search for a molecule's low forms with the learned potential OrbMol-v2, 3 runs (4 to 26 atoms): 21 to 144 s each on 8 vCPUs (AMD EPYC, Intel Xeon).", "r²SCAN+rVV10 relaxation of a molecule in our DFT code, with the learned potential OrbMol-v2 choosing the steps, 3 runs (4 to 26 atoms): 13 to 208 s each on 16 vCPUs (AMD EPYC).", "r²SCAN+rVV10 single point of a molecule in our DFT code, with a search for lower electronic states, 2 runs (4 to 11 atoms): 29 to 74 s each on 8 vCPUs (AMD EPYC).", "rev-vdW-DF2 single point of a molecule in our DFT code, with a search for lower electronic states, 2 runs (4 to 11 atoms): 18 to 30 s each on 8 vCPUs (AMD EPYC).", "RPBE single point of a molecule in our DFT code, with a search for lower electronic states, 2 runs (4 to 11 atoms): 10 to 16 s each on 8 vCPUs (AMD EPYC).", "HSE06-D3(BJ) single point of a molecule in our DFT code, with a search for lower electronic states, 2 runs (4 to 11 atoms): 20 to 37 s each on 8 vCPUs (AMD EPYC).", "ωB97M-V single point of a molecule in our DFT code, with a search for lower electronic states, 2 runs (4 to 11 atoms): 63 to 92 s each on 8 vCPUs (AMD EPYC).", "r²SCAN+rVV10 single point of a molecule in our DFT code, with a search for lower electronic states (26 atoms): 114 s on 16 vCPUs (AMD EPYC).", "rev-vdW-DF2 single point of a molecule in our DFT code, with a search for lower electronic states (26 atoms): 95 s on 16 vCPUs (Intel Xeon).", "RPBE single point of a molecule in our DFT code, with a search for lower electronic states (26 atoms): 48 s on 16 vCPUs (Intel Xeon).", "HSE06-D3(BJ) single point of a molecule in our DFT code, with a search for lower electronic states (26 atoms): 11 s on one H200.", "ωB97M-V single point of a molecule in our DFT code, with a search for lower electronic states (26 atoms): 22 s on one H200."]}